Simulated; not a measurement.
{"film": "amorphous In–Ga–Zn oxide (In:Ga:Zn = 1:3:6)", "defect": "one added H", "series": "Added H atoms in amorphous In–Ga–Zn oxide (In:Ga:Zn = 1:3:6), from site to site", "method": "Plane-wave PAW DFT in our DFT code, at the one k-point (¼, ¼, ¼) and at the film's own fixed lattice. r²SCAN found the structures, with the middle of a smooth cutoff at 330 eV in the searches and then at 540 eV. HSE06, DD-PBE0 and HISS are single points at those structures, at 510 eV. DD-PBE0 has 1/ε∞ = 0.288 of exact exchange, by the film's calculated ε∞, and HISS is a double range-separated hybrid. An even number of electrons was relaxed without spin, and then tested for a lower magnetic state in r²SCAN, but in the hybrids only at saddles with a narrow gap. \"HSE06, relaxed\" is no single point, but has each structure converged again in HSE06. At each charge DFT relaxed starting structures about the site, and for a full shell that stayed there a learned potential proposed more. The lowest form at the site was taken, which needn't be the lowest in the cell. Where hops were searched, it then settled, step by step, into any lower minimum that it reaches with its electrons kept, either over less than 0.2 eV or, if that minimum is no hop away, by a way no higher than its lowest hop. Values are for the settled form unless they say otherwise. H was searched throughout one sphere, of radius 3.5 Å about an O, so its forms lie at different places. At +1 it's a hydroxyl. At −1 it was searched as H⁻ on metal, and separately as a hydroxyl beside two electrons that metals trap within 4.2 Å of the H, and a level takes the lower of those in each method unless it says otherwise. That second search mostly began by drawing two metals together as the O between them made way. It had no learned potential, hops or settling, so how fast its form arises is unknown, and charge 0 wasn't started from it. A formation energy has the Fermi level at the conduction edge, counts O from ½O₂ and H from ½H₂ at rest, and has Kumagai and Oba's correction for a charge's images. A level (q/q′) is the Fermi level at which those charges tie. Levels are counted from the same method's conduction edge in the perfect cell, with its atoms at rest, so a negative one is in the gap and a positive one in the band. That edge is at Γ, from a 2×2×2 mesh. Electrons that spread over more than a quarter of the atoms are the band's, and give no value. Atoms' shares and charges, lengths and harmonic wavenumbers are r²SCAN's. A free energy adds the ideal gas and three modes for each atom that comes or goes, and no other change in the film's vibrations or edges. To see whether the glass itself had relaxed, each full shell's form was undone, with any missing O put back in the best of up to 25 holes. A form one hop away wasn't, and may include such a gain. It's the end of one of the lowest few hops, and others may end lower. In, Ga and Zn count as bonded to O within 2.65, 2.35 and 2.5 Å, and to H within 2.45, 2.2 and 2.25. A bond to O is broken or made if it passes that by 0.15 Å on both sides. Coordinates are in Å from the O, the vacant site, the H or the middle of two H.", "film's_making": "The film is modelled by 8 cubic, periodic and stoichiometric cells of 154 atoms, with no surface and no hydrogen of their own. A learned potential cooled each from a melt, at 10 K/ps from 1,900 to 700 K, at no pressure. r²SCAN relaxed the cells to zero pressure, though a cube keeps a shear stress of about 1 GPa, and aged them: it put a vacancy (neutral, and +2) or a proton at each O, or a hydride beside each metal atom, relaxed, undid that and relaxed again, and kept any form that was over 0.04 eV lower with no O–O or metal–metal bond. A wider search can still find lower ones. A sputtered or ALD film isn't made so, and its structure may differ.", "known_errors": "At 34 sites r²SCAN's search was repeated with twice the effort and another seed. Of their 60 forms, 49 kept their energy within 0.05 eV. Seven came out lower, by up to 0.4 eV (about 30% of r²SCAN's gap), and four higher, by up to 0.75. Forms in five compositions were relaxed again in cells eight times as large, in r²SCAN at the lower cutoff and with no new search. Some bare vacancies then gave their electrons to the band, and fell by 0.4 to 1.5 eV (30% of r²SCAN's gap or more), so the small cell can hold forms that a film wouldn't. They were all three neutral ones whose filled level lay within 0.3 eV of the conduction edge, three of 13 from there to 0.7, and seven of nine at +1 within 0.6, but none of 13 deeper forms. With electrons kept at the defect, 39 levels moved by 0.05 eV (root mean square; 4% of that gap), and 81 formation energies by 0.06, but 20 others, in which more than five atoms move over 0.5 Å, by 0.18 (15%). At the same structures, 16 r²SCAN levels differed in VASP by 0.04 eV, and 40 formation energies by 0.07 (root mean squares; 3 and 5% of the gap). From each method's conduction edge, 29 levels lay on average 0.57 eV higher in r²SCAN than in the RPA with G₀W₀'s edge, and 0.40 higher in HSE06 (19 and 14% of G₀W₀'s gap). DD-PBE0's and HISS's differed from the RPA's by 2 and 5% of it (root mean squares), though their gaps are 17% wider. Those tests were made before the hydroxyl was searched at −1. With about twice the starts its energy stayed within 0.05 eV at 17 of 24 sites, fell at six, by up to 0.3 eV (about 25% of r²SCAN's gap), and rose at one, by 0.4. A site then also starts from the whole cell's other minima, which lowered about one in eight, by a median of 0.3 eV and up to 1.2. Others may be missed by as much. In cells eight times as large, 20 forms with two electrons trapped beside one H were relaxed again too. Five of the nine whose filled level lay over r²SCAN's conduction edge or within 0.3 eV of it gave them to the band, but none of 11 deeper ones. With their electrons kept, their levels moved by 0.05 eV (root mean square; 3% of r²SCAN's gap). With the hydroxyl, 13 r²SCAN levels differed in VASP by 0.02 eV (2% of the gap), and 11 lay on average 0.57 eV over the RPA's, HSE06's 0.36 over, DD-PBE0's 0.04 under and HISS's 0.06 over (19, 12, 1 and 2% of G₀W₀'s gap). The correction for images puts its whole charge at the H, which by a model of two point charges lowers its level by about 0.02 eV.", "lab_check": "We found no measured thermodynamic level or formation energy of this defect in an amorphous film, so those and their trends with composition are unchecked. r²SCAN and HSE06 make H a shallow donor in crystalline ZnO, In₂O₃ and β-Ga₂O₃, as H or muonium is observed to be, while DD-PBE0 and HISS put its (+1/−1) level 0.3 eV under β-Ga₂O₃'s conduction edge. In dense amorphous InGaZnO₄ each method makes the lowest H⁺ stabler than the lowest H⁻ up to the conduction edge, in all eight cells, and in HSE06 no neutral atom was stable at any of 58 sites, as measured carriers and muons imply. A hydroxyl beside two trapped electrons, which was searched after that check, is stabler than the cell's lowest H⁺ at the edge in one of them in DD-PBE0 and HISS, and in none in r²SCAN or HSE06. With no bar set, H⁻'s filled level there (at the 50 or so sites where it stood out from the valence band) was on average 27% shallower in HSE06 than a measured state that grows with H but may be OH's, and 3 to 6% deeper in HISS and DD-PBE0. Five of hydrogen's harmonic wavenumbers in crystalline ZnO and In₂O₃ were 5.3% from measured ones in r²SCAN (root mean square, with the stretches' anharmonicity taken out), which just misses our bar of 5%. HSE06's gap of amorphous InGaZnO₄ is 21% under measured ones, and DD-PBE0's and HISS's are 8 to 9% over.", "cell": {"atoms": "In7 Ga21 Zn42 O84", "side_Å": 12.53, "film's_density_g/cm³": 5.44}, "site": "cell 3, site 112, an O that was chosen at random, apart from its cell's others", "cell's_gap_eV": {"r²SCAN": 1.51, "HSE06": 2.72, "DD-PBE0": 3.8, "HISS": 3.64, "HSE06, relaxed": 2.77}, "calculated_static_permittivity_in_the_correction": 11.7, "charges": [{"charge": "+1", "starting_structures": "57, of which 20 went to another place or bonding", "hydrogen_is": "a hydroxyl", "hydrogen": [{"nearest_O_Å": 1.005, "next_O_Å": 1.65, "between_those_O_Å": 2.65, "nearest_O's_metals": "Ga at 1.86 Å (4 O), Zn at 1.91 Å (4 O)", "Bader_charge_e": 0.63}], "from_the_chosen_site_Å": 3.3, "film's_change": {"furthest_move": "O by 0.56 Å", "move_over_0.5_Å": "1 O", "bonds_broken": "1 Ga–O"}, "atoms_within_3.5_Å_xyz": "H 0.00 0.00 0.00; O 0.83 0.05 -0.57; O -1.25 0.14 1.07; Zn 1.89 1.43 0.22; Ga 1.42 -1.51 -1.38; Zn -0.68 -1.27 2.21; Zn -0.91 1.76 1.93; Zn -1.41 -0.97 -2.28; O 1.42 -2.59 0.16; O 0.83 2.43 1.50; O -1.30 0.97 -2.50; Zn -2.97 -0.35 0.33; O 1.13 -1.15 2.64; O 0.13 -2.10 -2.51; O -2.53 -1.92 -0.89; O 1.25 2.69 -1.44; Ga 0.29 1.79 -2.83", "H's_wavenumbers_cm⁻¹": [2921, 1237, 926], "formation_energy_eV": {"r²SCAN": -0.91, "HSE06": -0.69, "DD-PBE0": -0.26, "HISS": -0.4, "HSE06, relaxed": -0.67}, "of_which_the_images'_correction_in_r²SCAN_eV": 0.13, "to_add_for_a_free_energy_eV": {"for its H, against 0.05 bar of H₂": {"100 °C": 0.43, "250 °C": 0.56}}}, {"charge": "0", "searched_without": "any start from the hydroxyl beside trapped electrons, which with one electron may be a form too, and the lowest", "starting_structures": "2, of which 1 trapped their charge elsewhere in the film and 1 gave electrons to the conduction band", "no_form": "r²SCAN found none here, and the hybrids weren't tried."}, {"charge": "−1", "searched_as": "H⁻ on metal", "starting_structures": "45, of which 16 went to another place or bonding and 2 gave electrons to the conduction band", "hydrogen_is": "H on metal", "hydrogen": [{"nearest_O_Å": 2.449, "its_metals": "Ga at 1.60 Å (3 O), Zn at 1.91 Å (3 O)", "Bader_charge_e": -0.44}], "from_the_chosen_site_Å": 3.05, "film's_change": {"furthest_move": "O by 1.04 Å", "move_over_0.5_Å": "2 O", "bonds_broken": "1 Ga–O and 1 Zn–O", "bonds_made": "2 Zn–O"}, "atoms_within_3.5_Å_xyz": "H 0.00 0.00 0.00; Ga 0.44 -1.54 -0.04; Zn -0.68 1.21 1.32; O 2.25 0.45 -0.85; Zn -2.42 -0.81 -0.09; O -1.22 -2.27 -0.36; O 1.10 1.44 1.91; O -1.99 -0.15 1.79; Ga 2.44 0.68 0.95; O 0.51 -2.10 1.81; O -2.58 0.71 -1.35; Ga 1.58 1.51 -2.18; O 1.70 -2.39 -1.00; O 0.17 0.69 -3.04; O -1.46 2.79 0.70; Zn -0.76 -1.08 3.01; Zn -1.36 1.75 -2.54", "H's_wavenumbers_cm⁻¹": [1722, 874, 736], "highest_filled_Kohn–Sham_level_with_over_8%_on_H,_where_near_or_over_the_valence_edge_eV": {"HSE06, relaxed": -2.52}, "formation_energy_eV": {"r²SCAN": 1.18, "HSE06": 1.06, "DD-PBE0": 0.6, "HISS": 0.72, "HSE06, relaxed": 1.03}, "of_which_the_images'_correction_in_r²SCAN_eV": 0.1, "to_add_for_a_free_energy_eV": {"for its H, against 0.05 bar of H₂": {"100 °C": 0.32}}}, {"charge": "−1", "searched_as": "a hydroxyl beside two trapped electrons", "starting_structures": "88, of which 11 went to another place or bonding, 34 gave electrons to the conduction band and 4 trapped their charge elsewhere in the film", "hydrogen_is": "a hydroxyl", "hydrogen": [{"nearest_O_Å": 0.982, "next_O_Å": 1.76, "between_those_O_Å": 2.72, "nearest_O's_metals": "Zn at 1.92 Å (4 O), Zn at 2.05 Å (3 O)", "Bader_charge_e": 0.6}], "trapped_electrons": {"of_the_highest_filled_level": "Zn with 3 O has 28% (and gains 0.61 e), Zn with 3 O has 22% (and gains 0.42 e)", "closest_of_those_metals": "Zn–Zn at 2.36 Å, against 3.03 in the perfect film"}, "from_the_chosen_site_Å": 3.19, "film's_change": {"furthest_move": "O by 1.13 Å", "move_over_0.5_Å": "2 O and 2 Zn", "bonds_broken": "1 Zn–O", "bonds_made": "1 Zn–O"}, "atoms_within_3.5_Å_xyz": "H 0.00 0.00 0.00; O -0.77 0.39 0.46; O 1.43 -0.26 -0.99; Zn -2.32 -0.74 0.35; Zn -0.12 0.80 2.37; Zn 2.44 0.88 0.17; O -0.76 0.43 -2.64; Zn -0.75 -1.49 -2.24; O 1.46 1.81 1.57; Zn -1.92 1.71 -1.56; Ga 0.97 1.12 -2.65; Zn 0.61 2.98 0.13; O -1.92 -2.34 -0.88; Ga 2.08 -1.89 -1.48; O 1.84 2.28 -1.38; Zn -0.22 -1.46 3.08; O -1.12 3.18 -0.60; O -3.33 0.54 -0.72", "H's_wavenumbers_cm⁻¹": [3355, 1084, 802], "trapped_electrons'_Kohn–Sham_level_eV": {"r²SCAN": 0.08, "HSE06": -0.37, "DD-PBE0": -1.25, "HISS": -0.75, "HSE06, relaxed": -0.51}, "formation_energy_eV": {"r²SCAN": 0.81, "HSE06": 0.71, "DD-PBE0": 0.32, "HISS": 0.6, "HSE06, relaxed": 0.67}, "of_which_the_images'_correction_in_r²SCAN_eV": 0.12, "relaxed_at_+1,_in_r²SCAN_at_the_lower_cutoff": {"over_the_form_given_at_+1_eV": 0.0, "film's_furthest_atom_from_its_first_place_Å": 0.56}}], "level_(+1/−1)_from_the_conduction_edge_eV": {"r²SCAN": 0.86, "HSE06": 0.7, "DD-PBE0": 0.29, "HISS": 0.5, "HSE06, relaxed": 0.67}, "that_level_with_each_form_at_−1_eV": {"searched as H⁻ on metal": {"r²SCAN": 1.04, "HSE06": 0.87, "DD-PBE0": 0.43, "HISS": 0.56, "HSE06, relaxed": 0.85}, "searched as a hydroxyl beside two trapped electrons": {"r²SCAN": 0.86, "HSE06": 0.7, "DD-PBE0": 0.29, "HISS": 0.5, "HSE06, relaxed": 0.67}}, "stable_charge_at_the_conduction_edge,_before_any_hop": {"r²SCAN": "+1", "HSE06": "+1", "DD-PBE0": "+1", "HISS": "+1", "HSE06, relaxed": "+1"}, "those_methods_agree_on_it": true, "notes": ["In the second form at −1, in r²SCAN, the highest filled level lies over the conduction edge or within 0.3 eV of it, so in a larger cell the band may take its electrons."], "note_on_the_runs": "A run of rough relaxations has up to four, with the time of all and the steps of the longest.", "run_times": ["rough r²SCAN relaxations of a search, in our DFT code, 32 runs (154 to 155 atoms): 47 to 516 s each on 8 vCPUs (AMD EPYC).", "relaxations with a learned potential, and not DFT, 2 runs (155 atoms): 6 to 7 s each on one shared H100.", "r²SCAN relaxation and single point, in our DFT code, 3 runs (155 atoms): 126 to 231 s each on 8 vCPUs (AMD EPYC, Intel Xeon).", "single points in HSE06, DD-PBE0, HISS, with the search for lower states, in our DFT code, 3 runs (154 to 155 atoms): 34 to 47 s each on one H200.", "HSE06 relaxation and single point, in our DFT code, 3 runs (154 to 155 atoms): 19 to 21 s each on one H200.", "r²SCAN force constants by finite differences, in our DFT code, 3 runs (155 atoms): 179 to 1,302 s each on 8 vCPUs (AMD EPYC, Intel Xeon).", "the molecule H₂ in each method, in our DFT code (2 atoms): 46 s on one H200.", "rough r²SCAN relaxations of a search, in our DFT code, 24 runs (154 to 155 atoms): 282 to 2,128 s each on 4 vCPUs (AMD EPYC, Intel Xeon).", "single points in HSE06, DD-PBE0, HISS, with the search for lower states, in our DFT code (155 atoms): 76 s on one H100.", "HSE06 relaxation and single point, in our DFT code (155 atoms): 22 s on one H100.", "r²SCAN relaxation and single point, in our DFT code (154 atoms): 11 s on one H200.", "single points in r²SCAN, HSE06, DD-PBE0, HISS, with the search for lower states, in our DFT code (154 atoms): 92 s on one H200.", "single points in HSE06, with the search for lower states, in our DFT code (154 atoms): 34 s on one H200."]}